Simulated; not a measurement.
{"formula": "CeSbN", "space_group": "P4/nmm", "property": "electric field gradients and quadrupole couplings", "method": {"name": "r²SCAN", "program": "dft", "known_error": "In our tests on 74 crystals, 83 quadrupole couplings of various elements lay typically 10% from the measured ones, and within 25% four times in five, though small ones can be far off."}, "notes": ["The gradients are for atoms at rest. Vzz is the tensor's principal value of largest size. A coupling is the size of eQVzz/h, for the isotope's tabulated quadrupole moment Q (Stone, IAEA, INDC(NDS)-0833, 2021).", "Spin–orbit coupling is left out, which can move the gradients at and beside Ce and Sb. In our tests it moved some heavy elements' by next to nothing, and Bi's in Bi₂Se₃ by over half.", "The remaining notes are on the crystal's structure and ground state.", "r²SCAN leaves the 4f electron of trivalent Ce at the Fermi level, which can make an insulator a metal. A partly filled 4f shell has several states in r²SCAN, and a calculation can end in one that is up to 0.1 eV per atom above the lowest."], "caution": "Some of these results are doubtful; see the notes after them.", "values": {"sites": {"Ce": {"Vzz_1e21_V_per_m2": null}, "Sb": {"Vzz_1e21_V_per_m2": -32.4, "asymmetry": 0.0, "Vzz_axis": "along c (towards a neighbouring Ce)", "isotope": "121Sb", "quadrupole_coupling_size_MHz": 425, "highest_NQR_line_MHz": 127}, "N": {"Vzz_1e21_V_per_m2": 0.64, "asymmetry": 0.0, "isotope": "14N", "quadrupole_coupling_size_MHz": 0.315, "highest_NQR_line_MHz": 0.236}}}, "structure": {"origin_choice": 2, "cell": {"a": 4.109, "c": 7.788}, "sites": [["Ce", "2c", 0.25, 0.25, 0.1339], ["Sb", "2c", 0.25, 0.25, 0.5602], ["N", "2a", 0.75, 0.25, 0]], "relaxed_in": "r²SCAN", "starting_structure": "a calculated one from the Alexandria database"}, "ground_state": {"method": "r²SCAN", "program": "dft", "energy_above_hull_meV_per_atom": 0, "magnetic_order": "none"}, "notes_on_the_results": {"notes": ["In 10²¹ V/m², Vzz comes out as +6.96 (asymmetry 0.00) at Ce. That isn't given as a value, since the f shell may be partly filled, and this calculation can't be relied on for which of its orbitals are filled.", "By Löwdin's projections, Sb's p orbital along the axis of Vzz holds 1.34 electrons, and the two across it 1.01 each on average. These counts move charge from anions to cations, so they compare only between sites with like neighbours, and to about 0.03 electron. In our tests such counts followed large changes of a gradient, but not always those of about 10%.", "At N, a coarser mesh of k-points may change the gradient by up to a quarter, or by 0.04 × 10²¹ V/m² where it is small.", "The remaining notes are on the crystal's structure and ground state.", "Spin–orbit coupling takes the ground state's density of states at the Fermi level from 0.47 to 0.66 per eV per atom. So large a change may come from a sharp peak, and is then unreliable."]}, "run_times": {"this_property": ["r²SCAN single point with electric field gradients (6 atoms, 3,072 k-points): 32 s on 16 vCPUs (Intel Xeon).", "r²SCAN single point with electric field gradients (6 atoms, 1,440 k-points): 97 s on 4 vCPUs (Intel Xeon).", "r²SCAN single point (6 atoms, 648 k-points): 45 s on 4 vCPUs (Intel Xeon).", "Together these used 18 vCPU-minutes."]}}